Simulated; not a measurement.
{"material": "amorphous Dy₀.₈Zr₀.₂O₁.₆ on 4H-SiC", "family": "amorphous insulators on GaN and silicon carbide", "design": {"channel": "4H-SiC", "host": "Dy", "guest": "Zr", "share": 0.2, "nitrogen": 0}, "what": "one periodic stack of amorphous Dy₀.₈Zr₀.₂O₁.₆ and 4H-SiC(0001), with two interfaces", "formula": "Dy28Zr7C120H24O68Si120", "method": "Quenched from the melt with the learned potential PET-MAD, and partly relaxed in r²SCAN (our DFT code) with the channel's inner planes held. The barriers use this stack's line-up, HSE06 edges for the channel, and dielectric-dependent PBE0 edges for the vibrating glass. The channel is two mirrored halves, whose backs are capped with hydrogen and face each other across a gap.", "check_against_measurements": {"summary": "Barriers for holes were compared with 18 photoemission values from three groups, mostly of simple oxides on GaN. A change of insulator within one group's values was 0.63 eV off, against 1.03 eV for predicting no change, but among the metal oxides alone it was hardly better than predicting no change. Barriers for electrons failed the same check (1.6 eV off, no better than no change), and oxynitrides, the interface's own dipole and the other properties are unchecked.", "properties": {"barrier for holes": {"bar": "missed, with an error in a change of 0.63 eV, where 0.5 was allowed and predicting no change gives 1.03", "least_change_taken_as_resolved": "0.65 eV"}}, "failed": {"barrier for electrons": "an error in a change of 1.63 eV, against a bar of 0.50 and 1.60 for predicting no change"}}, "known_limit": "Against 12 measured cases on GaN and SiC, ten of this method's conduction edges were within about 0.8 eV, as often high as low. MgO's was about 3 eV too low, and that of an oxide of Al and Ti 1.5 eV too high. So a change in the barrier for electrons between insulators was no better than predicting none. Where our DFT code holds a lanthanide's 4f shell in the core, it uses pslibrary's PAW files with an added f projector. That projector was set by agreement with VASP, so a repeat in VASP isn't wholly independent.", "caveats": ["The learned potential treated Dy as Y. DFT has Dy with its 4f shell in the core, so the edges leave out any 4f levels.", "By our own rule, a cell is partly crystallised if its cations' strongest Bragg peak is over half a perfect crystal's. Glassy ones have 0.15 to 0.4 of it, and some lie between.", "The hybrid's gaps of these glasses can miss those of real films by about 2 eV either way. Silica's is 9.9 eV against a measured 8.9 (Afanas'ev and Stesmans, 2000), and MgO's barriers on GaN are 2.3 eV for holes and 0.1 for electrons, against a measured 1.2 and 2.8 (Supardan and colleagues, 2019)."], "caution": "Some of these results are doubtful; see the notes after them.", "quench_ps": 13.8, "partly_crystallised": false, "strongest_bragg_peak_of_the_cations": 0.41, "barriers_ev": {"electrons": 0.102, "holes": 2.626}, "r2scan_gap_at_one_k_point_ev": 2.354, "largest_force_left_ev_angstrom": 0.127, "structure_from_learned_potential": {"lattice_angstrom": [[9.228, 5.328, 0.0], [-9.228, 5.328, 0.0], [0.0, 0.0, 44.983]], "sites_fractional": [["Si", 0.0033, 0.5078, 0.6076], ["Si", 0.1731, 0.8412, 0.6101], ["Si", 0.998, 0.0009, 0.6094], ["Si", 0.1651, 0.334, 0.6102], ["Si", 0.3353, 0.6708, 0.6092], ["Si", 0.3372, 0.1706, 0.61], ["Si", 0.4995, 0.4994, 0.6107], ["Si", 0.6659, 0.837, 0.6096], ["Si", 0.5036, 0.0104, 0.6091], ["Si", 0.6765, 0.3379, 0.61], ["Si", 0.8366, 0.6696, 0.6105], ["Si", 0.8332, 0.1664, 0.6075], ["C", 0.1708, 0.6732, 0.595], ["C", 0.3353, 0.0054, 0.5951], ["C", 0.1676, 0.1684, 0.5963], ["C", 0.3337, 0.5008, 0.5962], ["C", 0.5015, 0.8386, 0.5956], ["C", 0.505, 0.3363, 0.5965], ["C", 0.667, 0.6684, 0.597], ["C", 0.8329, 0.9997, 0.5946], ["C", 0.6705, 0.1714, 0.5944], ["C", 0.836, 0.5054, 0.5948], ["C", 0.0023, 0.836, 0.5962], ["C", 0.0011, 0.3366, 0.5954], ["Si", 0.1676, 0.6682, 0.5532], ["Si", 0.3333, 0.0008, 0.5533], ["Si", 0.1669, 0.1669, 0.5537], ["Si", 0.3333, 0.4998, 0.5537], ["Si", 0.5003, 0.8343, 0.5535], ["Si", 0.5009, 0.3338, 0.5539], ["Si", 0.6666, 0.6667, 0.554], ["Si", 0.8329, 0.9994, 0.5529], ["Si", 0.6671, 0.1675, 0.5529], ["Si", 0.8333, 0.5009, 0.5531], ["Si", 0.0004, 0.8336, 0.5537], ["Si", 0.0004, 0.3339, 0.5532], ["C", 0.1667, 0.5, 0.5394], ["C", 0.3333, 0.8333, 0.5394], ["C", 0.1667, 1.0, 0.5394], ["C", 0.3333, 0.3333, 0.5394], ["C", 0.5, 0.6667, 0.5394], ["C", 0.5, 0.1667, 0.5394], ["C", 0.6667, 0.5, 0.5394], ["C", 0.8333, 0.8333, 0.5394], ["C", 0.6667, 1.0, 0.5394], ["C", 0.8333, 0.3333, 0.5394], ["C", 0.0, 0.6667, 0.5394], ["C", 0.0, 0.1667, 0.5394], ["Si", 0.1667, 0.5, 0.4973], ["Si", 0.3333, 0.8333, 0.4973], ["Si", 0.1667, 1.0, 0.4973], ["Si", 0.3333, 0.3333, 0.4973], ["Si", 0.5, 0.6667, 0.4973], ["Si", 0.5, 0.1667, 0.4973], ["Si", 0.6667, 0.5, 0.4973], ["Si", 0.8333, 0.8333, 0.4973], ["Si", 0.6667, 1.0, 0.4973], ["Si", 0.8333, 0.3333, 0.4973], ["Si", 0.0, 0.6667, 0.4973], ["Si", 0.0, 0.1667, 0.4973], ["C", 0.1667, 0.6667, 0.4832], ["C", 0.3333, 0.0, 0.4832], ["C", 0.1667, 0.1667, 0.4832], ["C", 0.3333, 0.5, 0.4832], ["C", 0.5, 0.8333, 0.4832], ["C", 0.5, 0.3333, 0.4832], ["C", 0.6667, 0.6667, 0.4832], ["C", 0.8333, 0.0, 0.4832], ["C", 0.6667, 0.1667, 0.4832], ["C", 0.8333, 0.5, 0.4832], ["C", 0.0, 0.8333, 0.4832], ["C", 0.0, 0.3333, 0.4832], ["Si", 0.1667, 0.6667, 0.4413], ["Si", 0.3333, 0.0, 0.4413], ["Si", 0.1667, 0.1667, 0.4413], ["Si", 0.3333, 0.5, 0.4413], ["Si", 0.5, 0.8333, 0.4413], ["Si", 0.5, 0.3333, 0.4413], ["Si", 0.6667, 0.6667, 0.4413], ["Si", 0.8333, 0.0, 0.4413], ["Si", 0.6667, 0.1667, 0.4413], ["Si", 0.8333, 0.5, 0.4413], ["Si", 0.0, 0.8333, 0.4413], ["Si", 0.0, 0.3333, 0.4413], ["C", 1.0, 0.5, 0.4274], ["C", 0.1667, 0.8333, 0.4274], ["C", 0.0, 0.0, 0.4274], ["C", 0.1667, 0.3333, 0.4274], ["C", 0.3333, 0.6667, 0.4274], ["C", 0.3333, 0.1667, 0.4274], ["C", 0.5, 0.5, 0.4274], ["C", 0.6667, 0.8333, 0.4274], ["C", 0.5, 1.0, 0.4274], ["C", 0.6667, 0.3333, 0.4274], ["C", 0.8333, 0.6667, 0.4274], ["C", 0.8333, 0.1667, 0.4274], ["Si", 1.0, 0.5, 0.3853], ["Si", 0.1667, 0.8333, 0.3853], ["Si", 0.0, 0.0, 0.3853], ["Si", 0.1667, 0.3333, 0.3853], ["Si", 0.3333, 0.6667, 0.3853], ["Si", 0.3333, 0.1667, 0.3853], ["Si", 0.5, 0.5, 0.3853], ["Si", 0.6667, 0.8333, 0.3853], ["Si", 0.5, 1.0, 0.3853], ["Si", 0.6667, 0.3333, 0.3853], ["Si", 0.8333, 0.6667, 0.3853], ["Si", 0.8333, 0.1667, 0.3853], ["C", 0.1667, 0.6667, 0.3713], ["C", 0.3333, 0.0, 0.3713], ["C", 0.1667, 0.1667, 0.3713], ["C", 0.3333, 0.5, 0.3713], ["C", 0.5, 0.8333, 0.3713], ["C", 0.5, 0.3333, 0.3713], ["C", 0.6667, 0.6667, 0.3713], ["C", 0.8333, 0.0, 0.3713], ["C", 0.6667, 0.1667, 0.3713], ["C", 0.8333, 0.5, 0.3713], ["C", 0.0, 0.8333, 0.3713], ["C", 0.0, 0.3333, 0.3713], ["H", 0.1667, 0.6667, 0.3475], ["H", 0.3333, 0.0, 0.3475], ["H", 0.1667, 0.1667, 0.3475], ["H", 0.3333, 0.5, 0.3475], ["H", 0.5, 0.8333, 0.3475], ["H", 0.5, 0.3333, 0.3475], ["H", 0.6667, 0.6667, 0.3475], ["H", 0.8333, 0.0, 0.3475], ["H", 0.6667, 0.1667, 0.3475], ["H", 0.8333, 0.5, 0.3475], ["H", 0.0, 0.8333, 0.3475], ["H", 0.0, 0.3333, 0.3475], ["Si", 0.9957, 0.5043, 0.999], ["Si", 0.1665, 0.8333, 0.9999], ["Si", 0.9938, 0.0044, 0.0006], ["Si", 0.1644, 0.3374, 0.9982], ["Si", 0.3341, 0.6654, 0.9994], ["Si", 0.3231, 0.163, 0.9998], ["Si", 0.4959, 0.4951, 0.0006], ["Si", 0.6623, 0.8304, 0.0005], ["Si", 0.4979, 0.0019, 0.9984], ["Si", 0.6684, 0.3411, 0.9991], ["Si", 0.8336, 0.6742, 0.0015], ["Si", 0.8332, 0.1726, 0.9991], ["C", 0.166, 0.6664, 0.0131], ["C", 0.3317, 0.0004, 0.0136], ["C", 0.1621, 0.1698, 0.0137], ["C", 0.3315, 0.4998, 0.014], ["C", 0.4978, 0.8353, 0.0133], ["C", 0.4961, 0.3286, 0.0135], ["C", 0.6633, 0.6656, 0.0146], ["C", 0.827, 0.0016, 0.0139], ["C", 0.665, 0.1705, 0.0124], ["C", 0.8321, 0.5049, 0.0141], ["C", 0.0017, 0.8392, 0.0141], ["C", 0.9983, 0.338, 0.0133], ["Si", 0.1666, 0.6662, 0.0556], ["Si", 0.3333, 0.0001, 0.0557], ["Si", 0.1661, 0.1676, 0.0557], ["Si", 0.3326, 0.4998, 0.0558], ["Si", 0.4995, 0.8339, 0.0556], ["Si", 0.4993, 0.332, 0.0557], ["Si", 0.6659, 0.6664, 0.0562], ["Si", 0.8321, 0.0005, 0.0559], ["Si", 0.6662, 0.1673, 0.0552], ["Si", 0.833, 0.5004, 0.056], ["Si", 0.0008, 0.8347, 0.056], ["Si", 0.9999, 0.3343, 0.0554], ["C", 0.1667, 0.5, 0.0698], ["C", 0.3333, 0.8333, 0.0698], ["C", 0.1667, 1.0, 0.0698], ["C", 0.3333, 0.3333, 0.0698], ["C", 0.5, 0.6667, 0.0698], ["C", 0.5, 0.1667, 0.0698], ["C", 0.6667, 0.5, 0.0698], ["C", 0.8333, 0.8333, 0.0698], ["C", 0.6667, 1.0, 0.0698], ["C", 0.8333, 0.3333, 0.0698], ["C", 0.0, 0.6667, 0.0698], ["C", 0.0, 0.1667, 0.0698], ["Si", 0.1667, 0.5, 0.1119], ["Si", 0.3333, 0.8333, 0.1119], ["Si", 0.1667, 1.0, 0.1119], ["Si", 0.3333, 0.3333, 0.1119], ["Si", 0.5, 0.6667, 0.1119], ["Si", 0.5, 0.1667, 0.1119], ["Si", 0.6667, 0.5, 0.1119], ["Si", 0.8333, 0.8333, 0.1119], ["Si", 0.6667, 1.0, 0.1119], ["Si", 0.8333, 0.3333, 0.1119], ["Si", 0.0, 0.6667, 0.1119], ["Si", 0.0, 0.1667, 0.1119], ["C", 0.1667, 0.6667, 0.126], ["C", 0.3333, 0.0, 0.126], ["C", 0.1667, 0.1667, 0.126], ["C", 0.3333, 0.5, 0.126], ["C", 0.5, 0.8333, 0.126], ["C", 0.5, 0.3333, 0.126], ["C", 0.6667, 0.6667, 0.126], ["C", 0.8333, 0.0, 0.126], ["C", 0.6667, 0.1667, 0.126], ["C", 0.8333, 0.5, 0.126], ["C", 0.0, 0.8333, 0.126], ["C", 0.0, 0.3333, 0.126], ["Si", 0.1667, 0.6667, 0.1679], ["Si", 0.3333, 0.0, 0.1679], ["Si", 0.1667, 0.1667, 0.1679], ["Si", 0.3333, 0.5, 0.1679], ["Si", 0.5, 0.8333, 0.1679], ["Si", 0.5, 0.3333, 0.1679], ["Si", 0.6667, 0.6667, 0.1679], ["Si", 0.8333, 0.0, 0.1679], ["Si", 0.6667, 0.1667, 0.1679], ["Si", 0.8333, 0.5, 0.1679], ["Si", 0.0, 0.8333, 0.1679], ["Si", 0.0, 0.3333, 0.1679], ["C", 1.0, 0.5, 0.1818], ["C", 0.1667, 0.8333, 0.1818], ["C", 0.0, 0.0, 0.1818], ["C", 0.1667, 0.3333, 0.1818], ["C", 0.3333, 0.6667, 0.1818], ["C", 0.3333, 0.1667, 0.1818], ["C", 0.5, 0.5, 0.1818], ["C", 0.6667, 0.8333, 0.1818], ["C", 0.5, 1.0, 0.1818], ["C", 0.6667, 0.3333, 0.1818], ["C", 0.8333, 0.6667, 0.1818], ["C", 0.8333, 0.1667, 0.1818], ["Si", 1.0, 0.5, 0.2239], ["Si", 0.1667, 0.8333, 0.2239], ["Si", 0.0, 0.0, 0.2239], ["Si", 0.1667, 0.3333, 0.2239], ["Si", 0.3333, 0.6667, 0.2239], ["Si", 0.3333, 0.1667, 0.2239], ["Si", 0.5, 0.5, 0.2239], ["Si", 0.6667, 0.8333, 0.2239], ["Si", 0.5, 1.0, 0.2239], ["Si", 0.6667, 0.3333, 0.2239], ["Si", 0.8333, 0.6667, 0.2239], ["Si", 0.8333, 0.1667, 0.2239], ["C", 0.1667, 0.6667, 0.2379], ["C", 0.3333, 0.0, 0.2379], ["C", 0.1667, 0.1667, 0.2379], ["C", 0.3333, 0.5, 0.2379], ["C", 0.5, 0.8333, 0.2379], ["C", 0.5, 0.3333, 0.2379], ["C", 0.6667, 0.6667, 0.2379], ["C", 0.8333, 0.0, 0.2379], ["C", 0.6667, 0.1667, 0.2379], ["C", 0.8333, 0.5, 0.2379], ["C", 0.0, 0.8333, 0.2379], ["C", 0.0, 0.3333, 0.2379], ["H", 0.1667, 0.6667, 0.2617], ["H", 0.3333, 0.0, 0.2617], ["H", 0.1667, 0.1667, 0.2617], ["H", 0.3333, 0.5, 0.2617], ["H", 0.5, 0.8333, 0.2617], ["H", 0.5, 0.3333, 0.2617], ["H", 0.6667, 0.6667, 0.2617], ["H", 0.8333, 0.0, 0.2617], ["H", 0.6667, 0.1667, 0.2617], ["H", 0.8333, 0.5, 0.2617], ["H", 0.0, 0.8333, 0.2617], ["H", 0.0, 0.3333, 0.2617], ["O", 0.4301, 0.7307, 0.8122], ["O", 0.9777, 0.0062, 0.9645], ["Dy", 0.4877, 0.1855, 0.9383], ["O", 0.4559, 0.5528, 0.7663], ["Dy", 0.3104, 0.7911, 0.9299], ["O", 0.8042, 0.1371, 0.802], ["O", 0.3626, 0.8654, 0.7177], ["O", 0.5292, 0.8258, 0.9077], ["O", 0.6658, 0.8435, 0.6469], ["O", 0.241, 0.6809, 0.7661], ["O", 0.5563, 0.249, 0.8904], ["O", 0.0194, 0.068, 0.7814], ["O", 0.0558, 0.5863, 0.8179], ["O", 0.8421, 0.3629, 0.7139], ["O", 0.3057, 0.325, 0.7048], ["Dy", 0.0283, 0.689, 0.6751], ["Dy", 0.4565, 0.8666, 0.6763], ["O", 0.1594, 0.3454, 0.9623], ["O", 0.7564, 0.8843, 0.8403], ["Dy", 0.5348, 0.2991, 0.6782], ["O", 0.332, 0.2252, 0.7677], ["Dy", 0.0976, 0.9483, 0.9346], ["Dy", 0.9355, 0.3403, 0.6743], ["O", 0.8166, 0.3458, 0.8401], ["O", 0.574, 0.0523, 0.8547], ["Zr", 0.8285, 0.5607, 0.9326], ["O", 0.2263, 0.928, 0.7926], ["O", 0.3393, 0.6742, 0.6455], ["O", 0.6283, 0.49, 0.7069], ["Dy", 0.8217, 0.5697, 0.806], ["Zr", 0.2494, 0.7624, 0.8057], ["Zr", 0.8109, 0.9493, 0.7958], ["Dy", 0.1638, 0.1314, 0.677], ["Dy", 0.5168, 0.6351, 0.9338], ["Dy", 0.9338, 0.8524, 0.741], ["O", 0.2209, 0.3551, 0.8163], ["O", 0.1391, 0.029, 0.7227], ["O", 0.586, 0.4839, 0.8142], ["O", 0.1712, 0.8294, 0.9633], ["O", 0.173, 0.5796, 0.9053], ["O", 0.489, 0.6914, 0.7009], ["O", 0.9908, 0.175, 0.6984], ["Zr", 0.7386, 0.2363, 0.8776], ["O", 0.7199, 0.3693, 0.7757], ["O", 0.3479, 0.6669, 0.9628], ["Dy", 0.4699, 0.7618, 0.747], ["O", 0.9258, 0.9479, 0.9067], ["O", 0.8538, 0.7682, 0.7873], ["O", 0.5061, 0.0305, 0.6446], ["Dy", 0.0387, 0.608, 0.8725], ["O", 0.7053, 0.8973, 0.7585], ["Dy", 0.7915, 0.9972, 0.9339], ["Dy", 0.5409, 0.4006, 0.7503], ["O", 0.5191, 0.0292, 0.7716], ["O", 0.3419, 0.1779, 0.6468], ["O", 0.9798, 0.5101, 0.9622], ["Zr", 0.4226, 0.5302, 0.8109], ["O", 0.841, 0.1822, 0.9625], ["O", 0.9855, 0.0018, 0.646], ["O", 0.8336, 0.8524, 0.6996], ["O", 0.4807, 0.5811, 0.8579], ["O", 0.5152, 0.1983, 0.7224], ["Dy", 0.3274, 0.0104, 0.7451], ["O", 0.6727, 0.0293, 0.699], ["O", 0.8425, 0.689, 0.9652], ["O", 0.1296, 0.5347, 0.6963], ["O", 0.4925, 0.4825, 0.965], ["O", 0.9982, 0.7302, 0.9073], ["O", 0.6775, 0.3598, 0.9618], ["Dy", 0.0395, 0.5337, 0.7386], ["O", 0.8323, 0.1548, 0.6439], ["O", 0.4943, 0.4931, 0.6478], ["O", 0.6633, 0.5642, 0.9105], ["Dy", 0.6148, 0.1773, 0.8082], ["O", 0.0047, 0.5201, 0.6438], ["Dy", 0.0229, 0.3754, 0.932], ["Dy", 0.2226, 0.1284, 0.8098], ["O", 0.3123, 0.997, 0.9099], ["O", 0.8625, 0.4321, 0.9014], ["Dy", 0.6648, 0.6604, 0.678], ["Dy", 0.6021, 0.4702, 0.865], ["Zr", 0.3596, 0.0331, 0.8656], ["O", 0.842, 0.6703, 0.6474], ["O", 0.9934, 0.7028, 0.7239], ["Dy", 0.9214, 0.8578, 0.8657], ["O", 0.857, 0.1783, 0.9006], ["O", 0.8362, 0.6265, 0.8535], ["O", 0.1805, 0.849, 0.6468], ["O", 0.0397, 0.3508, 0.7618], ["Dy", 0.6982, 0.1664, 0.7375], ["Dy", 0.1496, 0.2353, 0.7431], ["Dy", 0.3068, 0.5024, 0.6786], ["O", 0.2908, 0.8188, 0.8544], ["Dy", 0.0052, 0.3424, 0.8077], ["O", 0.3021, 0.1455, 0.9631], ["Dy", 0.53, 0.8146, 0.8585], ["Zr", 0.8206, 0.0066, 0.6765], ["O", 0.4315, 0.1901, 0.8337], ["O", 0.4926, 0.0048, 0.9614], ["O", 0.1539, 0.998, 0.8537], ["O", 0.698, 0.342, 0.6461], ["O", 0.657, 0.8158, 0.9638], ["O", 0.1565, 0.3286, 0.647]]}, "structure_after_r2scan": {"lattice_angstrom": [[9.228, 5.328, 0.0], [-9.228, 5.328, 0.0], [0.0, 0.0, 44.983]], "sites_fractional": [["Si", 0.0017, 0.5048, 0.6085], ["Si", 0.1695, 0.8395, 0.6105], ["Si", 0.9976, 0.9992, 0.6084], ["Si", 0.1646, 0.3312, 0.6099], ["Si", 0.3339, 0.6667, 0.61], ["Si", 0.3368, 0.1689, 0.6094], ["Si", 0.4998, 0.4972, 0.6098], ["Si", 0.6655, 0.8333, 0.6097], ["Si", 0.5013, 0.0068, 0.6103], ["Si", 0.6739, 0.336, 0.6095], ["Si", 0.8354, 0.6668, 0.6092], ["Si", 0.8308, 0.1624, 0.6085], ["C", 0.1695, 0.6711, 0.596], ["C", 0.3341, 0.0024, 0.5955], ["C", 0.1672, 0.1666, 0.5958], ["C", 0.333, 0.4988, 0.5961], ["C", 0.5002, 0.8358, 0.5965], ["C", 0.5036, 0.3342, 0.5957], ["C", 0.6665, 0.6664, 0.5964], ["C", 0.8315, 0.9976, 0.5947], ["C", 0.6684, 0.1679, 0.5951], ["C", 0.8358, 0.5027, 0.5946], ["C", 0.001, 0.8342, 0.5955], ["C", 0.9991, 0.3338, 0.5961], ["Si", 0.1674, 0.6679, 0.5537], ["Si", 0.3333, 0.0001, 0.5535], ["Si", 0.167, 0.1667, 0.5535], ["Si", 0.3331, 0.4995, 0.5537], ["Si", 0.5, 0.834, 0.5539], ["Si", 0.5007, 0.3334, 0.5536], ["Si", 0.6665, 0.6665, 0.5537], ["Si", 0.8324, 0.9991, 0.553], ["Si", 0.6667, 0.1667, 0.5533], ["Si", 0.8336, 0.5004, 0.5531], ["Si", 0.0004, 0.8333, 0.5534], ["Si", 0.9997, 0.3334, 0.5535], ["C", 0.1667, 0.5, 0.5394], ["C", 0.3333, 0.8333, 0.5394], ["C", 0.1667, 1.0, 0.5394], ["C", 0.3333, 0.3333, 0.5394], ["C", 0.5, 0.6667, 0.5394], ["C", 0.5, 0.1667, 0.5394], ["C", 0.6667, 0.5, 0.5394], ["C", 0.8333, 0.8333, 0.5394], ["C", 0.6667, 1.0, 0.5394], ["C", 0.8333, 0.3333, 0.5394], ["C", 0.0, 0.6667, 0.5394], ["C", 0.0, 0.1667, 0.5394], ["Si", 0.1667, 0.5, 0.4973], ["Si", 0.3333, 0.8333, 0.4973], ["Si", 0.1667, 1.0, 0.4973], ["Si", 0.3333, 0.3333, 0.4973], ["Si", 0.5, 0.6667, 0.4973], ["Si", 0.5, 0.1667, 0.4973], ["Si", 0.6667, 0.5, 0.4973], ["Si", 0.8333, 0.8333, 0.4973], ["Si", 0.6667, 1.0, 0.4973], ["Si", 0.8333, 0.3333, 0.4973], ["Si", 0.0, 0.6667, 0.4973], ["Si", 0.0, 0.1667, 0.4973], ["C", 0.1667, 0.6667, 0.4832], ["C", 0.3333, 0.0, 0.4832], ["C", 0.1667, 0.1667, 0.4832], ["C", 0.3333, 0.5, 0.4832], ["C", 0.5, 0.8333, 0.4832], ["C", 0.5, 0.3333, 0.4832], ["C", 0.6667, 0.6667, 0.4832], ["C", 0.8333, 0.0, 0.4832], ["C", 0.6667, 0.1667, 0.4832], ["C", 0.8333, 0.5, 0.4832], ["C", 0.0, 0.8333, 0.4832], ["C", 0.0, 0.3333, 0.4832], ["Si", 0.1667, 0.6667, 0.4413], ["Si", 0.3333, 0.0, 0.4413], ["Si", 0.1667, 0.1667, 0.4413], ["Si", 0.3333, 0.5, 0.4413], ["Si", 0.5, 0.8333, 0.4413], ["Si", 0.5, 0.3333, 0.4413], ["Si", 0.6667, 0.6667, 0.4413], ["Si", 0.8333, 0.0, 0.4413], ["Si", 0.6667, 0.1667, 0.4413], ["Si", 0.8333, 0.5, 0.4413], ["Si", 0.0, 0.8333, 0.4413], ["Si", 0.0, 0.3333, 0.4413], ["C", 1.0, 0.5, 0.4274], ["C", 0.1667, 0.8333, 0.4274], ["C", 0.0, 0.0, 0.4274], ["C", 0.1667, 0.3333, 0.4274], ["C", 0.3333, 0.6667, 0.4274], ["C", 0.3333, 0.1667, 0.4274], ["C", 0.5, 0.5, 0.4274], ["C", 0.6667, 0.8333, 0.4274], ["C", 0.5, 1.0, 0.4274], ["C", 0.6667, 0.3333, 0.4274], ["C", 0.8333, 0.6667, 0.4274], ["C", 0.8333, 0.1667, 0.4274], ["Si", 1.0, 0.5, 0.3853], ["Si", 0.1667, 0.8333, 0.3853], ["Si", 0.0, 0.0, 0.3853], ["Si", 0.1667, 0.3333, 0.3853], ["Si", 0.3333, 0.6667, 0.3853], ["Si", 0.3333, 0.1667, 0.3853], ["Si", 0.5, 0.5, 0.3853], ["Si", 0.6667, 0.8333, 0.3853], ["Si", 0.5, 1.0, 0.3853], ["Si", 0.6667, 0.3333, 0.3853], ["Si", 0.8333, 0.6667, 0.3853], ["Si", 0.8333, 0.1667, 0.3853], ["C", 0.1667, 0.6667, 0.3713], ["C", 0.3333, 0.0, 0.3713], ["C", 0.1667, 0.1667, 0.3713], ["C", 0.3333, 0.5, 0.3713], ["C", 0.5, 0.8333, 0.3713], ["C", 0.5, 0.3333, 0.3713], ["C", 0.6667, 0.6667, 0.3713], ["C", 0.8333, 0.0, 0.3713], ["C", 0.6667, 0.1667, 0.3713], ["C", 0.8333, 0.5, 0.3713], ["C", 0.0, 0.8333, 0.3713], ["C", 0.0, 0.3333, 0.3713], ["H", 0.1667, 0.6667, 0.3475], ["H", 0.3333, 0.0, 0.3475], ["H", 0.1667, 0.1667, 0.3475], ["H", 0.3333, 0.5, 0.3475], ["H", 0.5, 0.8333, 0.3475], ["H", 0.5, 0.3333, 0.3475], ["H", 0.6667, 0.6667, 0.3475], ["H", 0.8333, 0.0, 0.3475], ["H", 0.6667, 0.1667, 0.3475], ["H", 0.8333, 0.5, 0.3475], ["H", 0.0, 0.8333, 0.3475], ["H", 0.0, 0.3333, 0.3475], ["Si", 0.9965, 0.5004, 0.9991], ["Si", 0.168, 0.8295, 0.9999], ["Si", 0.9959, 0.0011, 0.0005], ["Si", 0.1658, 0.3342, 0.9984], ["Si", 0.3353, 0.6622, 0.9996], ["Si", 0.3245, 0.16, 0.9995], ["Si", 0.4963, 0.4916, 0.0007], ["Si", 0.6629, 0.8269, 0.0005], ["Si", 0.4989, 0.9981, 0.9987], ["Si", 0.6686, 0.3375, 0.9991], ["Si", 0.8347, 0.6708, 0.001], ["Si", 0.8339, 0.1686, 0.9992], ["C", 0.1668, 0.6629, 0.0131], ["C", 0.3325, 0.9975, 0.0135], ["C", 0.1636, 0.1669, 0.0136], ["C", 0.3325, 0.497, 0.0141], ["C", 0.4989, 0.8324, 0.0134], ["C", 0.4969, 0.3259, 0.0135], ["C", 0.6646, 0.6627, 0.0143], ["C", 0.8285, 0.9983, 0.0137], ["C", 0.666, 0.1675, 0.0123], ["C", 0.8327, 0.502, 0.0139], ["C", 0.0026, 0.8358, 0.0138], ["C", 0.999, 0.3346, 0.0132], ["Si", 0.1667, 0.6655, 0.0556], ["Si", 0.3334, 0.9996, 0.0556], ["Si", 0.1663, 0.1671, 0.0557], ["Si", 0.3327, 0.4993, 0.0558], ["Si", 0.4997, 0.8333, 0.0557], ["Si", 0.4993, 0.3313, 0.0557], ["Si", 0.6662, 0.6659, 0.0561], ["Si", 0.8322, 0.9998, 0.0558], ["Si", 0.6663, 0.1668, 0.0552], ["Si", 0.833, 0.5, 0.0559], ["Si", 0.0009, 0.8341, 0.0559], ["Si", 0.0, 0.3338, 0.0554], ["C", 0.1667, 0.5, 0.0698], ["C", 0.3333, 0.8333, 0.0698], ["C", 0.1667, 1.0, 0.0698], ["C", 0.3333, 0.3333, 0.0698], ["C", 0.5, 0.6667, 0.0698], ["C", 0.5, 0.1667, 0.0698], ["C", 0.6667, 0.5, 0.0698], ["C", 0.8333, 0.8333, 0.0698], ["C", 0.6667, 1.0, 0.0698], ["C", 0.8333, 0.3333, 0.0698], ["C", 0.0, 0.6667, 0.0698], ["C", 0.0, 0.1667, 0.0698], ["Si", 0.1667, 0.5, 0.1119], ["Si", 0.3333, 0.8333, 0.1119], ["Si", 0.1667, 1.0, 0.1119], ["Si", 0.3333, 0.3333, 0.1119], ["Si", 0.5, 0.6667, 0.1119], ["Si", 0.5, 0.1667, 0.1119], ["Si", 0.6667, 0.5, 0.1119], ["Si", 0.8333, 0.8333, 0.1119], ["Si", 0.6667, 1.0, 0.1119], ["Si", 0.8333, 0.3333, 0.1119], ["Si", 0.0, 0.6667, 0.1119], ["Si", 0.0, 0.1667, 0.1119], ["C", 0.1667, 0.6667, 0.126], ["C", 0.3333, 0.0, 0.126], ["C", 0.1667, 0.1667, 0.126], ["C", 0.3333, 0.5, 0.126], ["C", 0.5, 0.8333, 0.126], ["C", 0.5, 0.3333, 0.126], ["C", 0.6667, 0.6667, 0.126], ["C", 0.8333, 0.0, 0.126], ["C", 0.6667, 0.1667, 0.126], ["C", 0.8333, 0.5, 0.126], ["C", 0.0, 0.8333, 0.126], ["C", 0.0, 0.3333, 0.126], ["Si", 0.1667, 0.6667, 0.1679], ["Si", 0.3333, 0.0, 0.1679], ["Si", 0.1667, 0.1667, 0.1679], ["Si", 0.3333, 0.5, 0.1679], ["Si", 0.5, 0.8333, 0.1679], ["Si", 0.5, 0.3333, 0.1679], ["Si", 0.6667, 0.6667, 0.1679], ["Si", 0.8333, 0.0, 0.1679], ["Si", 0.6667, 0.1667, 0.1679], ["Si", 0.8333, 0.5, 0.1679], ["Si", 0.0, 0.8333, 0.1679], ["Si", 0.0, 0.3333, 0.1679], ["C", 1.0, 0.5, 0.1818], ["C", 0.1667, 0.8333, 0.1818], ["C", 0.0, 0.0, 0.1818], ["C", 0.1667, 0.3333, 0.1818], ["C", 0.3333, 0.6667, 0.1818], ["C", 0.3333, 0.1667, 0.1818], ["C", 0.5, 0.5, 0.1818], ["C", 0.6667, 0.8333, 0.1818], ["C", 0.5, 1.0, 0.1818], ["C", 0.6667, 0.3333, 0.1818], ["C", 0.8333, 0.6667, 0.1818], ["C", 0.8333, 0.1667, 0.1818], ["Si", 1.0, 0.5, 0.2239], ["Si", 0.1667, 0.8333, 0.2239], ["Si", 0.0, 0.0, 0.2239], ["Si", 0.1667, 0.3333, 0.2239], ["Si", 0.3333, 0.6667, 0.2239], ["Si", 0.3333, 0.1667, 0.2239], ["Si", 0.5, 0.5, 0.2239], ["Si", 0.6667, 0.8333, 0.2239], ["Si", 0.5, 1.0, 0.2239], ["Si", 0.6667, 0.3333, 0.2239], ["Si", 0.8333, 0.6667, 0.2239], ["Si", 0.8333, 0.1667, 0.2239], ["C", 0.1667, 0.6667, 0.2379], ["C", 0.3333, 0.0, 0.2379], ["C", 0.1667, 0.1667, 0.2379], ["C", 0.3333, 0.5, 0.2379], ["C", 0.5, 0.8333, 0.2379], ["C", 0.5, 0.3333, 0.2379], ["C", 0.6667, 0.6667, 0.2379], ["C", 0.8333, 0.0, 0.2379], ["C", 0.6667, 0.1667, 0.2379], ["C", 0.8333, 0.5, 0.2379], ["C", 0.0, 0.8333, 0.2379], ["C", 0.0, 0.3333, 0.2379], ["H", 0.1667, 0.6667, 0.2617], ["H", 0.3333, 0.0, 0.2617], ["H", 0.1667, 0.1667, 0.2617], ["H", 0.3333, 0.5, 0.2617], ["H", 0.5, 0.8333, 0.2617], ["H", 0.5, 0.3333, 0.2617], ["H", 0.6667, 0.6667, 0.2617], ["H", 0.8333, 0.0, 0.2617], ["H", 0.6667, 0.1667, 0.2617], ["H", 0.8333, 0.5, 0.2617], ["H", 0.0, 0.8333, 0.2617], ["H", 0.0, 0.3333, 0.2617], ["O", 0.4317, 0.7049, 0.8127], ["O", 0.9821, 0.0008, 0.9642], ["Dy", 0.4897, 0.1741, 0.9381], ["O", 0.4578, 0.5268, 0.7658], ["Dy", 0.3094, 0.778, 0.9296], ["O", 0.8084, 0.106, 0.8013], ["O", 0.3616, 0.8383, 0.7172], ["O", 0.5218, 0.8097, 0.9071], ["O", 0.6662, 0.8344, 0.6473], ["O", 0.2496, 0.6534, 0.7664], ["O", 0.5554, 0.2327, 0.8892], ["O", 0.0231, 0.0384, 0.7795], ["O", 0.0578, 0.5584, 0.8175], ["O", 0.8556, 0.3505, 0.7123], ["O", 0.3143, 0.2957, 0.7031], ["Dy", 0.0133, 0.6814, 0.6745], ["Dy", 0.4664, 0.8517, 0.6763], ["O", 0.1609, 0.3397, 0.9624], ["O", 0.7583, 0.8555, 0.8403], ["Dy", 0.5319, 0.2753, 0.6781], ["O", 0.3385, 0.2005, 0.7666], ["Dy", 0.1017, 0.9388, 0.9347], ["Dy", 0.9616, 0.3335, 0.6738], ["O", 0.8133, 0.3181, 0.8386], ["O", 0.5772, 0.0287, 0.855], ["Zr", 0.8303, 0.5491, 0.933], ["O", 0.2317, 0.901, 0.7908], ["O", 0.3374, 0.663, 0.6464], ["O", 0.6307, 0.471, 0.7064], ["Dy", 0.8243, 0.5397, 0.8064], ["Zr", 0.2516, 0.7347, 0.8055], ["Zr", 0.8161, 0.9176, 0.7958], ["Dy", 0.1629, 0.0944, 0.6769], ["Dy", 0.5207, 0.6297, 0.9343], ["Dy", 0.9385, 0.8327, 0.7412], ["O", 0.2229, 0.3261, 0.8144], ["O", 0.1473, 0.0056, 0.723], ["O", 0.5891, 0.4585, 0.8144], ["O", 0.1722, 0.8207, 0.9633], ["O", 0.1725, 0.5645, 0.9058], ["O", 0.4997, 0.6761, 0.7008], ["O", 0.0017, 0.1551, 0.6985], ["Zr", 0.7379, 0.2183, 0.8772], ["O", 0.7187, 0.3366, 0.7754], ["O", 0.3506, 0.661, 0.9631], ["Dy", 0.4791, 0.7465, 0.7465], ["O", 0.93, 0.9371, 0.9065], ["O", 0.8647, 0.7403, 0.7879], ["O", 0.5012, 0.0216, 0.6462], ["Dy", 0.0421, 0.5912, 0.8726], ["O", 0.717, 0.8559, 0.7579], ["Dy", 0.8009, 0.9901, 0.9348], ["Dy", 0.5475, 0.3775, 0.75], ["O", 0.5296, 0.9962, 0.7699], ["O", 0.3427, 0.1754, 0.6461], ["O", 0.9802, 0.5024, 0.962], ["Zr", 0.4253, 0.5041, 0.8102], ["O", 0.8422, 0.1752, 0.9626], ["O", 0.9865, 0.9986, 0.6449], ["O", 0.8577, 0.8379, 0.6965], ["O", 0.4808, 0.557, 0.8574], ["O", 0.5269, 0.1788, 0.7228], ["Dy", 0.3374, 0.9887, 0.7447], ["O", 0.6783, 0.0039, 0.7016], ["O", 0.8457, 0.6836, 0.9644], ["O", 0.1495, 0.5033, 0.6988], ["O", 0.4926, 0.4757, 0.9651], ["O", 0.0022, 0.719, 0.9065], ["O", 0.6778, 0.3534, 0.9615], ["Dy", 0.0531, 0.5178, 0.7378], ["O", 0.8295, 0.1454, 0.6451], ["O", 0.4985, 0.4909, 0.6468], ["O", 0.6682, 0.5577, 0.9103], ["Dy", 0.6176, 0.1444, 0.8078], ["O", 0.0045, 0.5155, 0.6451], ["Dy", 0.021, 0.3638, 0.9326], ["Dy", 0.2244, 0.0987, 0.8082], ["O", 0.314, 0.9846, 0.9095], ["O", 0.8606, 0.4191, 0.9008], ["Dy", 0.669, 0.6448, 0.6779], ["Dy", 0.6089, 0.4555, 0.8657], ["Zr", 0.3601, 0.0087, 0.8648], ["O", 0.8405, 0.6647, 0.6459], ["O", 0.996, 0.681, 0.7242], ["Dy", 0.9252, 0.8355, 0.8668], ["O", 0.8589, 0.1676, 0.901], ["O", 0.8403, 0.604, 0.8532], ["O", 0.1672, 0.8503, 0.6475], ["O", 0.0313, 0.3202, 0.7607], ["Dy", 0.717, 0.1602, 0.7379], ["Dy", 0.1587, 0.2155, 0.742], ["Dy", 0.321, 0.482, 0.678], ["O", 0.2906, 0.7952, 0.854], ["Dy", 0.008, 0.3149, 0.8067], ["O", 0.3056, 0.1397, 0.9627], ["Dy", 0.5329, 0.7914, 0.8583], ["Zr", 0.8268, 0.9934, 0.6765], ["O", 0.4307, 0.1526, 0.831], ["O", 0.4947, 0.9988, 0.9615], ["O", 0.1538, 0.9743, 0.8529], ["O", 0.6915, 0.3419, 0.6454], ["O", 0.6579, 0.8106, 0.9638], ["O", 0.1561, 0.324, 0.6467]]}, "definitions": "The barrier for holes is the channel's valence edge less the insulator's, and that for electrons is the insulator's conduction edge less the channel's. By our own rule, the glass's valence edge passes over one filled level for every 20 anions, which in oxides usually puts it 0.2 to 0.7 eV under the highest, and with nitrogen can put it further. Its conduction edge passes over up to as many empty levels that are spread over fewer than ten atoms.", "notes_on_the_results": {"caveats": ["Half or more of this design's stacks partly crystallised, so its mean barriers aren't those of a wholly amorphous insulator."]}, "run_times": ["r²SCAN and HSE06 on the channel's crystal in our DFT code (8 atoms): 8 s on 16 vCPUs (Intel Xeon).", "melt, quench and vibrations of the glass with PET-MAD, 6 runs (104 atoms): 1,072 to 2,290 s each on 4 vCPUs (AMD EPYC, Intel Xeon).", "r²SCAN relaxation of the glass in our DFT code, 6 runs (104 atoms): 164 to 837 s each on 16 vCPUs (Intel Xeon).", "levels of the glass in our DFT code, once with HSE06 and twice with dielectric-dependent PBE0, 6 runs (104 atoms): 377 to 529 s each on 16 vCPUs (Intel Xeon).", "melt and quench of the insulator on the channel with PET-MAD, 10 runs (271 atoms): 1,021 to 1,527 s each on 16 vCPUs (AMD EPYC, Intel Xeon).", "r²SCAN relaxation of the stack in our DFT code, 10 runs (367 atoms): 317 to 722 s each on 16 vCPUs (Intel Xeon)."]}